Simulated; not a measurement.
{"formula": "HgCdS2", "space_group": "P-4m2", "property": "large polarons", "method": {"name": "r²SCAN+rVV10, by Fröhlich's model and Feynman's solution of it, from the band masses, the Born charges and the vibrations at Γ, with the response to a field in r²SCAN", "program": "dft", "known_error": "In our tests on six simple semiconductors and halides, the electrons' coupling lay within 20% of the value that follows from measurements in five (listed by Devreese, arXiv:cond-mat/0004497) and was half of it in CuCl (whose measured phonon we took from memory), and holes, edges of d or f bands and compounds of Pb, Bi or Po weren't tested."}, "notes": ["Spin–orbit coupling is left out. Where an edge is made of the levels of Hg, other than s levels, it can change that carrier's mass severalfold, and the other values change with the mass.", "Masses are in electron masses, at the polar phonons' energy from each band edge, and α is the Fröhlich coupling. The model leaves out short-range forces, which can trap a carrier whatever its α.", "The remaining notes are on the crystal's structure and ground state.", "Without spin–orbit coupling, a narrow gap in r²SCAN+rVV10 of a compound of Sb, Te, Hg or Tl can be too wide as well as too narrow."], "caution": "Some of these results are doubtful; see the notes after them.", "values": {"electron_frohlich_coupling": null, "electron_polaron_binding_meV": null, "electron_polaron_mass_m_e": null, "hole_frohlich_coupling": null, "hole_polaron_binding_meV": null, "hole_polaron_mass_m_e": null, "mean_longitudinal_polar_phonon_meV": null}, "structure": {"cell": {"a": 4.16, "c": 5.85}, "sites": [["Hg", "1a", 0, 0, 0], ["Cd", "1c", 0.5, 0.5, 0.5], ["S", "2g", 0, 0.5, 0.2533]], "relaxed_in": "r²SCAN+rVV10", "starting_structure": "a calculated one from the Open Quantum Materials Database"}, "ground_state": {"method": "r²SCAN+rVV10", "program": "dft", "energy_above_hull_meV_per_atom": 26, "magnetic_order": "none"}, "notes_on_the_results": {"notes": ["A polar vibration is so soft that the coupling depends on small errors in the forces. The lowest polar one lies at 28 cm⁻¹, and its kinetic energy is 50% Cd, 39% Hg and 11% S. Adding (2.5 meV)² to the square of each vibration's energy changes the coupling by more than our limit of 8%.", "ε∞ is 7.36 and ε₀ is 15.0, and 1/ε∞ − 1/ε₀, as a mean over directions, is 0.0687. The longitudinal polar modes that screen most lie between 4 and 35 meV. One mean stands for them only roughly. Of all this, only ε∞ counts as a value.", "Electrons, at Γ: the conductivity mass is 0.076, and α uses ⟨√m⟩² = 0.076. Summed over the polar modes, α is 0.49, and with a mean phonon of 23 meV the length √(ħ/2mω) is 46.4 Å. The polaron is bound by 11.6 meV, and its mass is 0.083. None of these numbers for the electrons counts as a value, since they rest on that soft vibration.", "Holes, at Γ: the conductivity mass is 0.58, and α uses ⟨√m⟩² = 0.58, over 3 bands. Summed over the polar modes, α is 1.35, and with a mean phonon of 24 meV the length √(ħ/2mω) is 16.7 Å. The polaron is bound by 32.3 meV, and its mass is 0.80. With the band's anisotropy, the coupling is taken to add to the polaron's mass as α = 1.73 would in a round band. By direction and band, the masses run from about 0.079 to 2.0 or more, so one mass stands for them only roughly. None of these numbers for the holes counts as a value, since they rest on that soft vibration.", "With so narrow a calculated gap, ε∞ and a light band's mass can be far off, and the polarons' values with them."]}, "run_times": {"this_property": ["r²SCAN+rVV10 finite-difference Γ-point phonons with their ground state (4 atoms, 392 k-points): 38 s on 16 vCPUs (AMD EPYC).", "r²SCAN DFPT permittivity and Born charges with their ground state (4 atoms, 392 k-points, further k-points of its own for the field's response): 48 s on 4 vCPUs (AMD EPYC).", "r²SCAN+rVV10 single point with band energies (4 atoms, 216 k-points, bands at 49 k-points): 8 s on 4 vCPUs (AMD EPYC).", "Together these used 14 vCPU-minutes."]}}